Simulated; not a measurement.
{"title": "The residual resistivity of NiSi (MnP type) with vacancies on sites of Ni, 3.1 for each 100 of all its sites, which is 6% of its Ni sites", "composition, at.%": {"Ni": 48.4, "Si": 51.6}, "the perfect crystal": "NiSi (MnP type), Pnma (62)", "series": ["The residual resistivity of NiSi (MnP type) with vacancies on sites of Ni", "The residual resistivity of NiSi (MnP type) with defects, about 3 for each 100 of all the crystal's sites", "The residual resistivity of silicides with vacancies on sites of the other element, about 3 for each 100 of all the crystal's sites"], "method": "The Kubo–Greenwood formula, summed by our own script on the levels and velocities of plane-wave PAW DFT in VASP 6.6.1, in r²SCAN, PBEsol and LDA, all on structures that PBEsol relaxed at 400 eV on 2×2×2 k-points. Each method has one self-consistent run on each cell, on 8 other inequivalent k-points, at 400 eV, with a Gaussian smearing of 0.1 eV and the PBE PAW datasets Si and Ni. These cells have no spin, since PBEsol, begun with parallel moments, had kept none over 0.15 μB by the end of its relaxation, though its iterations can lose weak ones. A periodic cell conducts perfectly by itself, so each one's conductivity, as a mean over directions, was summed with an added scattering rate η of 0.1 to 0.5 eV (a Lorentzian's half width), and fitted to 1/(ρ + aη) + cη. The result is the cells' mean ρ, and the extrapolation is our own. The atoms are at rest, so it leaves out phonons, as well as grain boundaries, surfaces, spin–orbit coupling and localisation beyond the cell.", "structures found by": "Three supercells of different shapes each had 96 Ni and 96 Si sites. In each, 6 random Ni atoms were taken out. Each cell was shaken and relaxed on the learned potential PET-MAD, and PBEsol then relaxed its atoms and its cell. The disorder is frozen in, and wasn't annealed. We didn't calculate whether the crystal would hold so much, or would hold it in this form, so a real film may instead have other defects, clusters or a second phase.", "our tests": "We compared about 680 of our results with about 3 defects for each 100 sites, in PBEsol, with the dilute limit by another method and program, which they needn't match exactly. In hosts with ample carriers, about 530 defects with no spin gave a median of 0.99 times that limit, with four fifths between 0.78 and 1.22 times, and all between 0.3 and 2.5. Another 70 weak scatterers, whose limit is under 5 µΩ·cm, gave 0.8 to 2.3 times, and 34 that were run with spin 0.2 to 1.9. In semimetals and other hosts with few carriers, 46 gave 0.1 to 3.3 times. That leaves out the cases that we call unresolved and ten whose guests lay in another place, and no larger amount was compared. The functionals share these errors, so their spread is no bound on them.", "lab check": "This method narrowly passed its lab check on crystals. r²SCAN (or PBEsol, for three with moments) was off by a factor of 1.32 on average, where our limit for passing is 1.35, against the measured residual resistivities of 21 crystals with 2 to 26% of vacancies or solutes. It gave 0.6 to 1.3 times the measured value, but 3.5 times for one nitride whose perfect crystal is unstable. It put in the right order all ten pairs that differ only in amount, and whose measured values differ by over 20%. None had interstitials or exchanged atoms, and none was of NiAl, TiN, Ru, Mo, Rh or Ir.", "results": {"r²SCAN": {"the residual resistivity, in µΩ·cm": 31.0, "the same from each cell alone, µΩ·cm": [29.8, 31.6, 31.5], "the same from η of 0.2 to 0.6 eV, µΩ·cm": 35.7, "the same for the perfect crystal, which should give zero, µΩ·cm": 0.9, "states at the Fermi level, per eV and atom": 0.25, "the perfect crystal's states there": 0.26}, "PBEsol": {"the residual resistivity, in µΩ·cm": 30.2, "the same from each cell alone, µΩ·cm": [28.6, 31.2, 31.0], "the same from η of 0.2 to 0.6 eV, µΩ·cm": 34.9, "the same for the perfect crystal, which should give zero, µΩ·cm": 1.0, "states at the Fermi level, per eV and atom": 0.27, "the perfect crystal's states there": 0.27}, "LDA": {"the residual resistivity, in µΩ·cm": 30.1, "the same from each cell alone, µΩ·cm": [28.3, 31.3, 30.5], "the same from η of 0.2 to 0.6 eV, µΩ·cm": 34.6, "the same for the perfect crystal, which should give zero, µΩ·cm": 0.9, "states at the Fermi level, per eV and atom": 0.27, "the perfect crystal's states there": 0.27}}, "the methods' range, as % of their mean": 3, "the resistivity over the number of defects for each 100 of all the sites, µΩ·cm": {"r²SCAN": 9.9, "PBEsol": 9.7, "LDA": 9.6}, "each element's rough share of the states at the Fermi level within the atoms' spheres, in r²SCAN, %": {"Ni": 79, "Si": 21}, "the relaxed cells, in PBEsol": {"density, g/cm³": 5.92, "the perfect crystal's density, g/cm³": 6.09, "swelling over the perfect crystal with as many sites, % by volume (unsure by 0.5 points or more)": -1.5, "the largest principal strain of any cell against the perfect crystal, at equal volumes, % (unsure by up to 2 points)": 1.1, "rms move of the atoms from their sites, Å": 0.08, "shortest and typical distance from an atom of the first element to the nearest of the second, Å": {"Ni–Ni": [2.57, 2.62], "Ni–Si": [2.21, 2.26], "Si–Si": [2.48, 2.63]}}, "the first cell": {"vectors, Å": [[0.013, 6.58, -11.106], [-10.232, -6.577, -5.539], [-10.233, 6.565, 5.556]], "atoms, Å": [["Si", -14.44, 0.83, -5.1], ["Si", -13.73, 2.46, -2.3], ["Si", -11.17, 2.46, -0.45], ["Si", -11.91, 0.82, -3.23], ["Si", -14.44, 0.8, 0.48], ["Si", -13.75, 9.12, -7.81], ["Si", -11.12, 9.02, -5.98], ["Si", -11.9, 7.41, -8.78], ["Si", -14.44, 4.09, -10.63], ["Si", -13.7, 5.77, -7.86], ["Si", -11.13, 5.75, -5.97], ["Si", -11.86, 4.12, -8.77], ["Si", -14.5, 4.15, -5.1], ["Si", -13.77, 5.78, -2.32], ["Si", -11.14, 5.75, -0.46], ["Si", -11.88, 4.14, -3.23], ["Si", -14.46, 4.12, 0.49], ["Si", -3.52, -0.85, -2.3], ["Si", -11.08, 12.33, -5.98], ["Si", -11.87, 4.1, 2.32], ["Si", -14.49, 7.38, -5.12], ["Si", -3.46, 2.49, -7.89], ["Si", -11.13, 9.05, -0.46], ["Si", -11.86, 7.39, -3.25], ["Si", -9.27, -2.46, -5.04], ["Si", -8.57, -0.84, -2.31], ["Si", -6.03, 5.62, -11.66], ["Si", -6.63, -2.42, -3.15], ["Si", -9.21, 0.86, -10.66], ["Si", -8.58, 2.51, -7.91], ["Si", -6.2, 2.5, -5.88], ["Si", -6.8, 1.03, -8.9], ["Si", -9.24, 0.88, -5.05], ["Si", -8.59, 2.44, -2.39], ["Si", -6.02, 2.43, -0.44], ["Si", -6.78, 0.94, -3.28], ["Si", -9.3, 0.8, 0.44], ["Si", -8.54, 8.88, -7.82], ["Si", -6.08, 8.99, -6.03], ["Si", -6.74, 7.35, -8.75], ["Si", -9.25, 4.05, -10.56], ["Si", -8.55, 5.89, -7.82], ["Si", -6.09, 5.78, -6.07], ["Si", -6.8, 3.97, -8.85], ["Si", -9.27, 4.07, -5.04], ["Si", -8.57, 5.74, -2.28], ["Si", -6.05, 5.74, -0.49], ["Si", -6.78, 3.95, -3.27], ["Si", -9.31, 4.07, 0.48], ["Si", -8.59, 5.72, 3.26], ["Si", -16.28, 5.71, -11.54], ["Si", -6.77, 4.1, 2.31], ["Si", -9.12, 7.38, -5.18], ["Si", -8.55, 9.15, -2.24], ["Si", -16.32, 2.51, -6.05], ["Si", -6.78, 7.37, -3.27], ["Si", -9.32, 7.4, 0.46], ["Si", -18.79, 2.46, -2.29], ["Si", -16.27, 2.44, -0.43], ["Si", -16.99, 0.79, -3.2], ["Si", -9.3, 10.67, -5.07], ["Si", -18.75, 5.77, -7.68], ["Si", -16.53, 5.8, -6.25], ["Si", -17.01, 4.12, -8.63], ["Si", -4.2, 0.86, -5.15], ["Si", -3.45, 2.44, -2.3], ["Si", -11.13, -4.12, -5.97], ["Si", -1.62, 0.83, -3.23], ["Si", -4.21, 0.79, 0.48], ["Si", -13.68, 2.46, -13.4], ["Si", -11.13, 2.45, -11.54], ["Si", -11.85, 0.8, -14.33], ["Si", -4.2, 4.13, -10.79], ["Si", -3.49, 5.72, -7.89], ["Si", -11.11, -0.83, -11.52], ["Si", -1.6, 4.1, -8.8], ["Si", -4.22, 4.1, -5.12], ["Si", -13.72, -0.84, -7.86], ["Si", -11.11, -0.82, -5.99], ["Si", -11.85, -2.47, -8.76], ["Si", -14.44, -2.49, -5.09], ["Si", -13.71, -0.85, -2.31], ["Si", -11.11, 5.74, -11.54], ["Si", -11.84, -2.47, -3.21], ["Si", -14.44, 0.8, -10.63], ["Si", -13.7, 2.45, -7.85], ["Si", -11.14, 2.47, -6.0], ["Si", -11.85, 0.78, -8.78], ["Si", -9.27, -5.76, -5.05], ["Si", -8.53, 2.32, -13.32], ["Si", -6.06, 2.58, -11.6], ["Si", -17.0, 7.38, -8.69], ["Si", -19.35, 4.12, -5.19], ["Si", -8.57, -0.83, -7.86], ["Si", -6.03, -0.76, -6.06], ["Si", -17.0, 4.13, -3.27], ["Ni", -15.31, 0.78, -1.71], ["Ni", -12.86, 2.49, -4.5], ["Ni", -10.31, 2.46, -3.81], ["Ni", -12.75, 0.81, -1.03], ["Ni", -15.28, 7.47, -7.27], ["Ni", -12.86, 2.48, 1.06], ["Ni", -10.27, 2.43, 1.76], ["Ni", -12.74, 7.4, -6.58], ["Ni", -15.27, 4.11, -7.26], ["Ni", -12.83, 5.74, -10.06], ["Ni", -10.25, 5.77, -9.35], ["Ni", -12.75, 4.12, -6.58], ["Ni", -15.32, 4.09, -1.72], ["Ni", -12.88, 5.75, -4.52], ["Ni", -10.24, 5.8, -3.82], ["Ni", -12.77, 4.13, -1.03], ["Ni", -12.84, 5.76, 1.04], ["Ni", -10.27, 5.74, 1.74], ["Ni", -12.68, 10.71, -6.6], ["Ni", -5.12, 0.94, -7.31], ["Ni", -12.84, 9.04, -4.53], ["Ni", -10.22, 8.98, -3.81], ["Ni", -12.73, 7.39, -1.06], ["Ni", -10.15, 4.09, -12.81], ["Ni", -7.69, -0.77, -4.5], ["Ni", -5.16, -0.75, -3.85], ["Ni", -7.66, 4.05, -12.18], ["Ni", -10.16, 0.83, -7.28], ["Ni", -5.13, 2.52, -9.43], ["Ni", -7.64, 0.84, -6.63], ["Ni", -10.19, 0.82, -1.74], ["Ni", -5.13, 2.45, -3.81], ["Ni", -7.62, 0.82, -1.04], ["Ni", -10.2, 7.39, -7.27], ["Ni", -7.71, 2.43, 1.05], ["Ni", -5.16, 2.45, 1.75], ["Ni", -10.17, 4.12, -7.27], ["Ni", -7.69, 5.68, -10.07], ["Ni", -5.17, 5.71, -9.38], ["Ni", -7.65, 4.18, -6.62], ["Ni", -10.19, 4.1, -1.73], ["Ni", -7.7, 5.64, -4.47], ["Ni", -5.18, 5.73, -3.83], ["Ni", -7.63, 4.06, -1.03], ["Ni", -10.16, 10.65, -7.28], ["Ni", -7.72, 5.76, 1.03], ["Ni", -15.39, -0.84, -3.82], ["Ni", -7.63, 10.6, -6.61], ["Ni", -10.16, 7.4, -1.74], ["Ni", -7.69, 9.09, -4.47], ["Ni", -15.4, 2.45, -9.35], ["Ni", -7.63, 7.44, -1.05], ["Ni", -10.16, 7.4, 3.83], ["Ni", -17.94, 2.41, -4.48], ["Ni", -15.41, 2.47, -3.82], ["Ni", -17.85, 0.81, -1.01], ["Ni", -10.16, 10.68, -1.73], ["Ni", -17.93, 5.71, -10.01], ["Ni", -15.4, 5.75, -9.33], ["Ni", -5.09, 0.76, -1.73], ["Ni", -2.59, 2.48, -4.51], ["Ni", -10.24, -4.06, -9.37], ["Ni", -2.5, 0.8, -1.02], ["Ni", -5.04, 7.39, -7.28], ["Ni", -12.83, -4.12, -4.49], ["Ni", -10.24, -4.13, -3.77], ["Ni", -12.74, 0.79, -12.13], ["Ni", -5.1, 4.05, -7.29], ["Ni", -2.58, 5.74, -10.08], ["Ni", -10.21, -0.82, -14.86], ["Ni", -2.49, 4.12, -6.59], ["Ni", -5.08, 4.08, -1.74], ["Ni", -12.84, -0.85, -10.06], ["Ni", -10.24, -0.87, -9.37], ["Ni", -12.73, -2.47, -6.57], ["Ni", -15.3, 4.09, -12.83], ["Ni", -12.84, -0.84, -4.51], ["Ni", -10.27, -0.8, -3.8], ["Ni", -12.72, 4.11, -12.12], ["Ni", -15.32, 0.81, -7.29], ["Ni", -12.84, 2.45, -10.04], ["Ni", -10.29, 2.44, -9.36], ["Ni", -12.73, 0.8, -6.58], ["Ni", -10.18, 0.81, -12.8], ["Ni", -7.69, -4.09, -4.45], ["Ni", -15.4, 2.45, 1.75], ["Ni", -10.16, -2.48, -7.25], ["Ni", -7.7, -0.71, -10.03], ["Ni", -15.45, 5.79, -3.82], ["Ni", -7.61, -2.45, -6.57]]}, "run_times": ["relaxations with the learned potential PET-MAD, and not DFT, 4 runs (186 to 192 atoms): 35 to 611 s each on 4 vCPUs (AMD EPYC, Intel Xeon).", "PBEsol test for moments, in VASP, 4 runs (186 to 192 atoms): 892 to 1,714 s each on 32 vCPUs (AMD EPYC).", "PBEsol relaxation, in VASP, 4 runs (186 to 192 atoms): 1,299 to 3,493 s each on 32 vCPUs (AMD EPYC).", "r²SCAN single point with optical matrix elements, in VASP, 6 runs (186 to 192 atoms): 1,379 to 2,849 s each on 32 vCPUs (AMD EPYC, Intel Xeon).", "PBEsol single point with optical matrix elements, in VASP, 6 runs (186 to 192 atoms): 873 to 1,924 s each on 32 vCPUs (AMD EPYC, Intel Xeon).", "LDA single point with optical matrix elements, in VASP, 6 runs (186 to 192 atoms): 786 to 1,533 s each on 32 vCPUs (AMD EPYC, Intel Xeon)."]}